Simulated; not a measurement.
{"formula": "SmCo(SeO3)2Cl", "space_group": "P-1", "property": "Bader charges", "method": {"name": "r²SCAN+U (U = 2.3 eV on Co), with Bader's analysis of the density", "program": "our DFT code", "known_error": "In our tests on ten compounds of lanthanides with 4f in the core, our DFT code's charge on the lanthanide was 0.03 to 0.08 e higher than VASP's, and no other element's differed by more."}, "notes": ["Sites are numbered by element in the order of the structure's list, and are given only where an element's atoms differ by 0.05 e or more.", "A Bader charge is not an oxidation state: in a salt it's usually smaller, and in an alloy it also counts how the atoms share the space.", "Our own script averages the atoms' charges, and gives any maximum of the density on a bond between two like atoms of a non-metal or metalloid to those atoms.", "The remaining notes are on the crystal's structure and ground state.", "Sm is calculated as trivalent, with its 4f electrons held in the core, so their moment and levels are left out. Its PAW file is pslibrary's, regenerated with an added f projector that was set by agreement with VASP.", "Sm's empty 4f level may really lie below the conduction band, and narrow the gap.", "In our tests on oxides, the gap in r²SCAN with a U missed measured ones by 0.5 eV on average, and was about as often too wide as too narrow.", "r²SCAN+U can choose the wrong magnetic order, or give one to a crystal that really has none."], "values": {"mean_charges_e": {"Sm": 2.3, "Co": 1.42, "Se": 2.08, "Cl": -0.71, "O": -1.19}, "charges_of_unlike_sites_e": {"Se1": 2.08, "Se2": 2.09, "Se3": 2.04, "Se4": 2.09, "O1": -1.2, "O2": -1.16, "O3": -1.21, "O4": -1.2, "O5": -1.22, "O6": -1.16, "O7": -1.18, "O8": -1.19, "O9": -1.2, "O10": -1.19, "O11": -1.2, "O12": -1.21}, "mean_basin_volumes_Å3": {"Sm": 15.2, "Co": 10.0, "Se": 16.5, "Cl": 27.1, "O": 14.1}}, "structure": {"cell": {"a": 7.15, "b": 8.906, "c": 11.967, "alpha": 97.44, "beta": 105.58, "gamma": 107.89}, "sites": [["Sm", "2i", 0.1675, 0.3812, 0.4343], ["Sm", "2i", 0.1822, 0.9026, 0.9363], ["Co", "2i", 0.0787, 0.6146, 0.1557], ["Co", "2i", 0.0964, 0.1016, 0.654], ["Se", "2i", 0.2456, 0.0152, 0.2513], ["Se", "2i", 0.2679, 0.6037, 0.7413], ["Se", "2i", 0.463, 0.7336, 0.4101], ["Se", "2i", 0.4814, 0.2556, 0.9241], ["Cl", "2i", 0.1342, 0.3751, 0.0508], ["Cl", "2i", 0.1613, 0.8888, 0.5331], ["O", "2i", 0.0974, 0.4952, 0.6029], ["O", "2i", 0.1044, 0.8284, 0.2638], ["O", "2i", 0.1132, 0.0153, 0.109], ["O", "2i", 0.1317, 0.1145, 0.3271], ["O", "2i", 0.1244, 0.7252, 0.7579], ["O", "2i", 0.2111, 0.4855, 0.8346], ["O", "2i", 0.2697, 0.5709, 0.3061], ["O", "2i", 0.2806, 0.099, 0.8185], ["O", "2i", 0.31, 0.7759, 0.1053], ["O", "2i", 0.3148, 0.2827, 0.613], ["O", "2i", 0.4717, 0.6421, 0.527], ["O", "2i", 0.4866, 0.1527, 0.0362]], "relaxed_in": "r²SCAN+U (U = 2.3 eV on Co)", "starting_structure": "a measured one from the Crystallography Open Database"}, "ground_state": {"method": "r²SCAN+U", "program": "our DFT code", "energy_above_hull_meV_per_atom": 0, "magnetic_order_without_4f_moments": "ferrimagnetic"}, "notes_on_the_results": {"notes": ["The remaining notes are on the crystal's structure and ground state.", "Its opposed Co moments are equal, as in an antiferromagnet, and it counts as ferrimagnetic only because no symmetry relates their sites."]}, "run_times": {"this_property": ["Our DFT code, r²SCAN+U single point with Bader charges (44 atoms, 72 k-points, spin-polarised): 4.7 min on 16 vCPUs (AMD EPYC)."]}}